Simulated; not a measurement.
{"formula": "Na3PdSc3O8", "space_group": "R-3m", "property": "refractive index and optical absorption", "method": {"name": "r²SCAN by independent particles, moved to HSE06's gap, without excitons, local fields, phonons or spin–orbit coupling", "program": "dft", "known_error": "In our tests on 54 crystals with direct gaps over 1.2 eV, it missed the refractive index measured below the gap by 3% on average, while Abbe numbers were about a quarter too high, and absorption near the edge was often only half the measured."}, "notes": ["If this gap lies between the filled and the empty d levels of Pd, excitations within that shell can absorb light far below it.", "The onsets share the error of HSE06's gap. We have no test on such crystals, and in our tests on nine compounds of Pd, Pt or Ir without moments, none an oxide, fluoride or chloride, HSE06 missed the measured gap by 0.3 eV on average, either way.", "Coordinates of k are in the reciprocal axes of the conventional cell.", "The remaining notes are on the crystal's structure and ground state.", "In our tests on compounds of Rh, Ir, Pd, Pt or Au with oxygen or a halogen, the gap in r²SCAN was typically 30 to 50% narrower than HSE06's, which may itself be too wide."], "values": {"refractive_index_at_long_wavelengths": 2.0, "electronic_permittivity": 3.99, "refractive_index_at_589_nm": 2.06, "refractive_index_at_589_nm_by_polarisation": {"across c": 2.14, "along c": 1.91}, "birefringence_at_long_wavelengths": 0.196, "birefringence_at_589_nm": 0.226, "abbe_number": 20, "onset_of_direct_absorption_at_1_per_μm_eV": 3.91, "onset_above_band_gap_eV": 0.53, "onset_of_direct_absorption_at_10_per_μm_eV": 4.35, "direct_absorption_at_589_nm_per_μm": 0, "efficiency_of_an_ideal_solar_cell_0.5_μm_thick_by_direct_absorption_percent": 0.3}, "structure": {"cell": {"a": 6.241, "c": 16.267}, "sites": [["Na", "9d", 0.5, 0, 0.5], ["Pd", "3a", 0, 0, 0], ["Sc", "9e", 0.5, 0, 0], ["O", "6c", 0, 0, 0.2666], ["O", "18h", 0.1602, 0.8398, 0.0663]], "relaxed_in": "r²SCAN", "starting_structure": "a calculated one from the Alexandria database"}, "ground_state": {"method": "r²SCAN", "program": "dft", "energy_above_hull_meV_per_atom": 9, "magnetic_order": "none"}, "notes_on_the_results": {"notes": ["Every transition is moved up by 1.36 eV, which makes the least direct gap 3.38 eV, as in HSE06. That is also its band gap.", "The transition across r²SCAN's least direct gap, at the zone-boundary point k = (0, 0.5, 1), is forbidden or nearly so: its Kane energy 2|p|²/m is under 0.01 eV. The first transition at that point whose mean Kane energy is 1 eV or more lies 2.07 eV higher.", "Direct absorption that is under 1 per μm, but can still matter in a thick piece, begins at the least direct gap of 3.38 eV.", "Some polarisation reaches 1 per μm at 3.89 eV, and at 4.02 eV all of them do, a spread of 0.14 eV. By axis, it is first reached at 3.89 eV across c and 4.02 eV along c.", "Up to 10 eV, the mean ε₂, smoothed by 0.1 eV, has peaks of 5.9 at 5.5 eV and 3.9 at 6.9 eV."]}, "run_times": {"this_property": ["HSE06 single point (15 atoms, 4×4×4 k-mesh): 17 s on 16 vCPUs (Intel Xeon).", "r²SCAN single point with independent-particle optics (15 atoms, 108 k-points, 125 bands, k·p interpolation between the k-points): 32 s on 4 vCPUs (AMD EPYC).", "r²SCAN single point with independent-particle optics (15 atoms, 108 k-points, 1 k-point for the optics, 42 empty bands): 7 s on 4 vCPUs (AMD EPYC).", "Together these used 7.1 vCPU-minutes."]}}